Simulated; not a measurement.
{"formula": "TiFe4P2", "space_group": "P4_2/mnm", "property": "relaxed structure and formation energy", "method": {"name": "r²SCAN", "program": "dft", "known_error": "On magnetic metals in our tests, it missed measured formation enthalpies by 0.08 eV per atom and volumes by 2% on average. Its competing phases and elements may have used any of our builds. Put on one zero, their energies agreed within 0.13 meV per atom in nine of ten, but about one magnetic run in fifty ended in another state."}, "notes": ["A learned potential took the relaxation's first steps, and DFT finished it. No distortion of lower symmetry was looked for, except any that an order of spins or orbitals brings, so the crystal may be unstable against one.", "The hull is built from a list of measured and predicted phases of these elements, in the same method. Most of those were relaxed by a learned potential and then loosely by DFT, which in a few left the potential's cell as it was.", "In our tests the cohesive energies of 22 transition metals missed by 0.4 eV per atom on average, and a compound carries its elements' errors in proportion.", "The states at the Fermi level are averaged over about 0.1 eV.", "The formation energy is relative to ω-Ti (lower in r²SCAN than its usual form), ferromagnetic bcc Fe and black P (measured enthalpies usually start from red P or else from white P, which lies higher).", "Our list of phases has no other structure of this formula, so none was compared.", "r²SCAN puts the magnetic metals Cr, Fe and Co too low in energy beside many of their compounds, so one that has been made can seem unstable, most of all where that element is among its competing phases. In our tests, the formation energies of CoSb, Co₂P, Zr₂Co, HfCo₂, FeGe, FeSi and Cr₃Si lay about 0.1 to 0.2 eV per atom above measured ones, but those of Pt's alloys with Cr or Fe (CrPt₃, FePt, FePt₃ and Fe₃Pt) lay about as far below.", "r²SCAN can give a metal moments that are too large, or that the real one lacks, and can choose the wrong order."], "structure": {"cell": {"a": 6.938, "c": 3.568}, "sites": [["Ti", "2a", 0, 0, 0], ["Fe", "8i", 0.1601, 0.5922, 0], ["P", "4f", 0.296, 0.296, 0]], "relaxed_in": "r²SCAN", "before_relaxation": {"source": "a calculated one from the Alexandria database", "space_group": "P4_2/mnm", "cell": {"a": 6.741, "c": 3.611}, "sites": [["Ti", "2a", 0, 0, 0], ["Fe", "8i", 0.16, 0.5852, 0], ["P", "4f", 0.2814, 0.2814, 0]]}}, "values": {"formation_energy_eV_per_atom": -0.484, "energy_above_hull_meV_per_atom": 96, "cohesive_energy_eV_per_atom": 4.79, "band_gap_eV": 0.0, "states_at_fermi_level_per_eV_per_atom": 0.64, "unenhanced_sommerfeld_coefficient_mJ_per_K2_per_mol_of_atoms": 1.51, "density_g_per_cm3": 6.44, "volume_Å3_per_atom": 12.27, "magnetic_order": "ferromagnetic", "kind_of_order_is_decided_in_this_method": true, "net_moment_μB_per_formula_unit": 9.13, "dimensions_of_bonding": 3, "is_polar": false, "nearest_neighbours_Å": {"Fe–P": 2.26, "Ti–P": 2.68}, "neighbours": {"Ti": "6 P (4 at 2.68 and 2 at 2.90 Å) and 12 Fe (8 at 3.03 and 4 at 3.04 Å) [TiP₆ octahedron, angles 83 to 97°]", "Fe": "3 P (1 at 2.26 and 2 at 2.30 Å), 6 Fe (1 at 2.43, 4 at 2.54 and 1 at 2.56 Å) and 3 Ti (2 at 3.03 and 1 at 3.04 Å)", "P": "6 Fe (2 at 2.26 and 4 at 2.30 Å) and 3 Ti (2 at 2.68 and 1 at 2.90 Å)"}, "shortest_distances_of_other_pairs_Å": {"Ti–Ti": 3.57}, "lowest_mixture_of_other_formulas": [{"formula": "Fe3P", "space_group": "I-4", "share_of_atoms": 0.571, "formation_energy_eV_per_atom": -0.264, "structure_is_from": "the Materials Project"}, {"formula": "TiFeP", "space_group": "P-62m", "share_of_atoms": 0.429, "formation_energy_eV_per_atom": -1.001, "structure_is_from": "the Materials Project"}], "energy_above_that_mixture_meV_per_atom": 96}, "notes_on_the_results": {"notes": ["Through its 6 P, Ti shares edges with 2 Ti and 12 Fe, and corners with 8 Ti (Ti–P–Ti 138°) and 12 Fe. Through its 3 P, Fe shares edges with 3 Ti and 1 Fe, and corners with 3 Ti and 13 Fe (Fe–P–Fe 68 to 140°)."]}, "run_times": {"relaxation_and_ground_state": ["The learned potential PET-OMat, first guess at the structure, which DFT may not use (14 atoms): 11 s on 4 vCPUs (AMD EPYC).", "r²SCAN single point, 5 runs (14 atoms): from 13 s (252 k-points, light settings) to 31 s (320 k-points, spin-polarised, light settings) on 4 vCPUs (Intel Xeon), summing to 2.1 min.", "r²SCAN single point, 20 runs (spin-polarised): from 8 s (14 atoms, 252 k-points, light settings) to 3.4 min (56 atoms, 5×5×5 k-mesh) on 16 vCPUs, summing to 12 min.", "r²SCAN relaxation, 5 runs (spin-polarised): from 15 s (14 atoms, 216 k-points, 7 steps) to 4.2 min (56 atoms, 75 k-points, 9 steps) on 16 vCPUs, summing to 6.9 min.", "r²SCAN single point with band energies (14 atoms, 504 k-points, bands at 138 k-points, spin-polarised): 34 s on 16 vCPUs (Intel Xeon).", "Together these used 5.3 vCPU-hours."]}}